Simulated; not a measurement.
{"formula": "Ca3Ag4In4", "space_group": "Immm", "property": "Bader charges", "method": {"name": "r²SCAN, with Bader's analysis of the density", "program": "our DFT code", "known_error": "In our tests on over 100 crystals, our DFT code's and VASP's mean charges of an element differed by 0.01 e in the median, and by about 0.3 e at most, in perchlorates, where our DFT code's match a calculation with all the electrons."}, "notes": ["Sites are numbered by element in the order of the structure's list, and are given only where an element's atoms differ by 0.05 e or more.", "A Bader charge is not an oxidation state: in a salt it's usually smaller, and in an alloy it also counts how the atoms share the space.", "Our own script averages the atoms' charges, and gives any maximum of the density on a bond between two like atoms of a non-metal or metalloid to those atoms.", "Electrons between the atoms, as in an electride, count as an atom's unless the density has a maximum there."], "structure": {"cell": {"a": 4.546, "b": 7.727, "c": 15.301}, "sites": [["Ca", "2a", 0, 0, 0], ["Ca", "4j", 0.5, 0, 0.3743], ["Ag", "4h", 0, 0.1825, 0.5], ["Ag", "4i", 0, 0, 0.2178], ["In", "8l", 0, 0.3026, 0.3294]], "relaxed_in": "r²SCAN", "starting_structure": "a calculated one from the Alexandria database"}, "values": {"mean_charges_e": {"Ca": 1.4, "Ag": -0.9, "In": -0.15}, "charges_of_unlike_sites_e": {"Ca1": 1.44, "Ca2": 1.39, "Ag1": -1.0, "Ag2": -0.79}, "mean_basin_volumes_Å3": {"Ca": 15.7, "Ag": 28.7, "In": 26.7}}, "ground_state": {"method": "r²SCAN", "program": "our DFT code", "energy_above_hull_meV_per_atom": 41, "magnetic_order": "none"}, "run_times": {"this_property": ["Our DFT code, r²SCAN single point with Bader charges (11 atoms, 384 k-points): 13 s on 16 vCPUs (AMD EPYC)."]}}